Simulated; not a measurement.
{"formula": "Gd2CuO4", "space_group": "I4/mmm", "property": "formation and cohesive energy", "units": {"formation energy": "eV per atom", "cohesive energy": "eV per atom"}, "notes": ["These energies are for 0 K, without zero-point motion, and without spin–orbit coupling unless their method names it.", "The starting structure is a calculated one from the Materials Project, with 7 atoms in the primitive cell.", "The ground states with a U are in r²SCAN+U (U = 3 eV on Cu).", "Each ground state has the lowest of a few collinear magnetic orders, which needn't be the real crystal's.", "A method without structure_from relaxed the crystal itself. Its time sums all of its runs on this crystal, with any search of magnetic orders. A method with structure_from starts from that ground state, whose runs its time leaves out, and so does one with relaxed_again_from, which then relaxes the crystal by its own method. Runs on elements and free atoms, which many crystals share, are mostly left out too. Machines differ, so like runs' times can differ severalfold. K-points are counted before symmetry."], "notes_on_several_methods": [{"methods": ["LDA", "BLYP", "PBE", "PBEsol", "revPBE", "RPBE", "PBE+D3", "revPBE+D3"], "note": "The ground state's runs didn't search the filling of the open d or f shell, so a state of lower energy, perhaps with a gap, may have been missed."}], "calculated": {"the local density approximation": [{"method": "LDA", "program": "dft", "notes": ["Its PAW files were made for PBE, and in tests two programs' LDA formation energies typically differed by 0.01 eV per atom, and by 0.02 in oxides."], "values": {"formation energy": -2.965}, "magnetic_order": "antiferromagnetic", "vCPU_hours": 0.48, "longest_run": "LDA relaxation (7 atoms, 512 k-points, spin-polarised, 5 steps): 88 s on 4 vCPUs (Intel Xeon)", "notes_on_the_results": {"notes": ["Its formation energy is from hcp Gd (space group P6_3/mmc, antiferromagnetic in LDA, unlike the real metal), fcc Cu (space group Fm-3m) and O₂ molecules."]}}], "GGAs": [{"method": "BLYP", "program": "dft", "values": {"formation energy": -2.735}, "magnetic_order": "antiferromagnetic", "vCPU_hours": 0.56, "longest_run": "BLYP relaxation (7 atoms, 400 k-points, spin-polarised, 9 steps): 1.8 min on 4 vCPUs (Intel Xeon)", "notes_on_the_results": {"notes": ["Its formation energy is from hcp Gd (space group P6_3/mmc, antiferromagnetic in BLYP, unlike the real metal), fcc Cu (space group Fm-3m) and O₂ molecules."]}}, {"method": "PBE", "program": "dft", "values": {"formation energy": -2.612}, "magnetic_order": "antiferromagnetic", "vCPU_hours": 0.53, "longest_run": "PBE relaxation (7 atoms, 400 k-points, spin-polarised, 8 steps): 97 s on 4 vCPUs (Intel Xeon)", "notes_on_the_results": {"notes": ["Its formation energy is from hcp Gd (space group P6_3/mmc, antiferromagnetic in PBE, unlike the real metal), fcc Cu (space group Fm-3m) and O₂ molecules."]}}, {"method": "PBEsol", "program": "dft", "values": {"formation energy": -2.707}, "magnetic_order": "antiferromagnetic", "vCPU_hours": 0.54, "longest_run": "PBEsol single point with band energies (7 atoms, 972 k-points, bands at 210 k-points, spin-polarised): 89 s on 4 vCPUs (Intel Xeon)", "notes_on_the_results": {"notes": ["Its formation energy is from hcp Gd (space group P6_3/mmc, antiferromagnetic in PBEsol, unlike the real metal), fcc Cu (space group Fm-3m) and O₂ molecules."]}}, {"method": "revPBE", "program": "dft", "values": {"formation energy": -2.461}, "magnetic_order": "antiferromagnetic", "vCPU_hours": 0.54, "longest_run": "revPBE relaxation (7 atoms, 400 k-points, spin-polarised, 7 steps): 87 s on 4 vCPUs (Intel Xeon)"}, {"method": "RPBE", "program": "dft", "values": {"formation energy": -2.444}, "magnetic_order": "antiferromagnetic", "vCPU_hours": 0.7, "longest_run": "RPBE relaxation (7 atoms, 400 k-points, spin-polarised, 7 steps): 89 s on 4 vCPUs (Intel Xeon)"}], "GGAs with dispersion forces": [{"method": "PBE+D3", "program": "dft", "values": {"formation energy": -2.683}, "magnetic_order": "antiferromagnetic", "vCPU_hours": 0.47, "longest_run": "PBE+D3 relaxation (7 atoms, 400 k-points, spin-polarised, 7 steps): 79 s on 4 vCPUs (Intel Xeon)", "notes_on_the_results": {"notes": ["Its formation energy is from hcp Gd (space group P6_3/mmc, antiferromagnetic in PBE+D3, unlike the real metal), fcc Cu (space group Fm-3m) and O₂ molecules."]}}, {"method": "revPBE+D3", "program": "dft", "values": {"formation energy": -2.599}, "magnetic_order": "antiferromagnetic", "vCPU_hours": 0.54, "longest_run": "revPBE+D3 single point with band energies (7 atoms, 972 k-points, bands at 210 k-points, spin-polarised): 1.7 min on 4 vCPUs (Intel Xeon)", "notes_on_the_results": {"notes": ["Its formation energy is from hcp Gd (space group P6_3/mmc, antiferromagnetic in revPBE+D3, unlike the real metal), fcc Cu (space group Fm-3m) and O₂ molecules."]}}], "meta-GGAs": [{"method": "r²SCAN", "program": "dft", "values": {"formation energy": -2.876, "cohesive energy": 6.2}, "magnetic_order": "antiferromagnetic", "vCPU_hours": 2.7, "longest_run": "r²SCAN relaxation (14 atoms, 600 k-points, spin-polarised, 6 steps): 2.8 min on 16 vCPUs (AMD EPYC)"}, {"method": "r²SCAN+D3", "program": "dft", "values": {"formation energy": -2.914}, "magnetic_order": "antiferromagnetic", "vCPU_hours": 1.7, "longest_run": "r²SCAN+D3 relaxation (14 atoms, 600 k-points, spin-polarised, 6 steps): 1.9 min on 16 vCPUs (AMD EPYC)"}, {"method": "r²SCAN+D4", "program": "dft", "values": {"formation energy": -2.924}, "magnetic_order": "antiferromagnetic", "vCPU_hours": 1.8, "longest_run": "r²SCAN+D4 relaxation (14 atoms, 600 k-points, spin-polarised, 8 steps): 2.3 min on 16 vCPUs (AMD EPYC)"}, {"method": "r²SCAN+rVV10", "program": "dft", "values": {"formation energy": -2.939, "cohesive energy": 6.38}, "magnetic_order": "antiferromagnetic", "vCPU_hours": 2.8, "longest_run": "r²SCAN+rVV10 relaxation (14 atoms, 600 k-points, spin-polarised, 6 steps): 2.3 min on 16 vCPUs (AMD EPYC)"}], "functionals with a Hubbard U": [{"method": "r²SCAN+U", "program": "dft", "is_fitted_to_such_measurements": true, "notes": ["The reference energies of O₂, F₂, Cl₂ and each metal with a U, and most values of U, were fitted to measured formation enthalpies, which may have included this crystal's."], "values": {"formation energy": -2.946}, "magnetic_order": "antiferromagnetic", "vCPU_hours": 1.7, "longest_run": "r²SCAN+U relaxation (14 atoms, 200 k-points, spin-polarised, 6 steps): 92 s on 16 vCPUs (AMD EPYC)"}], "hybrid functionals": [{"method": "B3LYP", "program": "dft", "values": {"formation energy": -2.871}, "magnetic_order": "antiferromagnetic", "vCPU_hours": 18, "longest_run": "B3LYP relaxation (14 atoms, 64 k-points, spin-polarised, 7 steps): 15 min on 16 vCPUs (AMD EPYC)"}, {"method": "HSE06", "program": "dft", "values": {"formation energy": -2.717}, "magnetic_order": "antiferromagnetic", "vCPU_hours": 13, "longest_run": "HSE06 relaxation (14 atoms, 64 k-points, spin-polarised, 6 steps): 10 min on 16 vCPUs (AMD EPYC)"}, {"method": "HSE06+D3", "program": "dft", "values": {"formation energy": -2.8}, "magnetic_order": "antiferromagnetic", "vCPU_hours": 14, "longest_run": "HSE06+D3 relaxation (14 atoms, 64 k-points, spin-polarised, 7 steps): 15 min on 16 vCPUs (Intel Xeon)"}, {"method": "HSEsol", "program": "dft", "values": {"formation energy": -2.811}, "magnetic_order": "antiferromagnetic", "vCPU_hours": 14, "longest_run": "HSEsol relaxation (14 atoms, 64 k-points, spin-polarised, 6 steps): 14 min on 16 vCPUs (AMD EPYC)"}, {"method": "PBE0", "program": "dft", "values": {"formation energy": -2.735}, "magnetic_order": "antiferromagnetic", "vCPU_hours": 14, "longest_run": "PBE0 relaxation (14 atoms, 64 k-points, spin-polarised, 5 steps): 12 min on 16 vCPUs (Intel Xeon)"}, {"method": "r²SCAN0", "program": "dft", "values": {"formation energy": -2.928}, "magnetic_order": "antiferromagnetic", "vCPU_hours": 17, "longest_run": "r²SCAN0 relaxation (14 atoms, 64 k-points, spin-polarised, 6 steps): 20 min on 16 vCPUs (Intel Xeon)", "notes_on_the_results": {"notes": ["Its formation energy is from hcp Gd (space group P6_3/mmc, antiferromagnetic in the lowest state that our search found in r²SCAN0, unlike the real metal), fcc Cu (space group Fm-3m) and O₂ molecules."]}}, {"method": "r²SCANh", "program": "dft", "values": {"formation energy": -2.891}, "magnetic_order": "antiferromagnetic", "vCPU_hours": 14, "longest_run": "r²SCANh relaxation (14 atoms, 64 k-points, spin-polarised, 6 steps): 14 min on 16 vCPUs (AMD EPYC)"}]}}